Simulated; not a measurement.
{"material": "amorphous SiO₂/largely crystalline HfO₂ with an oxide layer of 50% Be and 50% Sn", "family": "dipole layers between amorphous silica and largely crystalline hafnia", "design": {"dopant": "Sn", "codopant": "Be", "share": 50}, "added_cations_1e14_per_cm2": {"Be": 3.63, "Sn": 3.63}, "method": "Learned potentials made this structure. NEP89 quenched the two films, and PET-MAD relaxed them, and then, with every mass set to 25 u, melted the middle of the stack at 5000 K, held it at 3200 K for 4.5 ps, cooled it to 1400 K in 9 ps and then to 100 K, and relaxed it. r²SCAN at 500 eV (PAW, Γ point, dipole correction) then relaxed it for up to 12 steps, towards 0.12 eV/Å. Atoms tagged 0 stayed where the potentials put them, and those tagged 2 moved as one body. The undoped stacks' and crystalline oxides' values were calculated beforehand in the DFT code, with the same PAW files. A threshold shift is the vacuum step of a blank, which is the same stack with a layer of HfO₂, less this stack's.", "check_against_measurements": "This method missed its check: for six elements, differences between mean shifts were 0.32 V off, where 0.25 was allowed and predicting no change gives 0.44. That supports a large change's direction, and not its size. The other quantities are unchecked. No measured shift was compared for Be. No measured shift was compared for Sn.", "limits": "There is no silicon channel, gate metal or fixed charge, and the layer was put at the interface by hand. The potentials have no explicit long-range electrostatics. PET-MAD's energies favour large dipoles more than r²SCAN's do, so it probably exaggerates differences between layers. The slab's free faces can set its gap. The melt's height is fixed by an assumed volume for each oxide, which the added thickness mostly repeats.", "note": "This is one small glass. Its step scatters from glass to glass by 0.6 to 1.2 V, depending on the layer, so only the mean of many is a prediction. A state's shares are as the DFT code divides it among the atoms, and another division would give other shares.", "zero_of_the_shifts": "The blank only adds HfO₂ to HfO₂, which should shift nothing, yet its vacuum step lies 0.26 ± 0.05 V from that of the stack with no layer, for an unknown cause. So the zero of these shifts is unsure by about that much, and those from the blank were mostly more negative than the measured ones.", "threshold_shift_of_all_cells_V": {"mean": -0.002, "standard_error": 0.074, "cells": 120, "mean_from_the_stack_with_no_layer": 0.257}, "r2SCAN": {"vacuum_step_hafnia_less_silica_eV": -2.009, "slab_gap_eV": 3.315, "highest_filled_state_shares": {"O": 0.95, "Si": 0.02, "Hf": 0.02, "Sn": 0.01, "Be": 0.01}, "lowest_empty_state_shares": {"O": 0.58, "Si": 0.01, "Hf": 0.08, "Sn": 0.32, "Be": 0.01}, "threshold_shift_V": 0.364, "largest_force_left_eV_per_angstrom": 0.059, "dopants": {"Be": {"effective_coordination_number": 3.16, "oxygen_bond_angstrom": 1.56, "share_of_its_oxygens_on_Si": 0.36, "share_of_its_oxygens_on_Hf": 0.64}, "Sn": {"effective_coordination_number": 4.95, "oxygen_bond_angstrom": 2.029, "share_of_its_oxygens_on_Si": 0.32, "share_of_its_oxygens_on_Hf": 0.68}}, "Si_O_Si_bridges": 41, "oxygens_on_one_Si": 14, "O_O_bonds": 0}, "structure_from_the_learned_potentials": {"cell_angstrom": [10.5, 10.5, 29.0], "elements": "O O O O O O Si Si Si O O O Si O Si Si Si Si O O O O O Si O O O Si O O Si O O O Si O O O Si O O Si O O O O O Si Si O Si O O O O O Si O O Si O Si O Si Si Si O O Si O O O O Hf Hf O Hf Hf O O Hf O O O Hf O O O O O O O Hf O Hf O O O O O Hf Hf O O O Hf Hf Hf O Hf O Hf O O O Hf O Hf O O O O O Hf O O O O O Hf O O Hf O Hf O O O Hf O O Hf Hf O O Sn O O O O Sn Be O Sn Be O O O Be O Sn Be O O", "tags": "11001100000011010001100001110101101101101100000100001011100001010101011112222112122221212122212121222122211211112112121221211112221211111111221211111111111111111111", "positions_angstrom": [[2.691, 3.097, 11.39], [3.331, 5.538, 10.906], [2.245, 6.961, 6.217], [9.739, 0.756, 5.431], [2.338, 9.609, 11.958], [6.894, 10.308, 10.567], [4.377, 3.445, 6.999], [8.325, 4.834, 6.779], [2.793, 5.748, 7.146], [3.972, 4.904, 6.366], [1.731, 2.239, 9.069], [9.006, 8.667, 5.758], [3.879, 9.462, 11.479], [2.424, 4.481, 15.895], [6.05, 4.673, 9.007], [9.0, 9.7, 13.771], [5.438, 9.182, 6.835], [8.047, 7.608, 6.556], [8.058, 1.578, 7.202], [5.282, 4.087, 11.948], [4.049, 8.009, 10.718], [2.16, 9.079, 7.968], [0.265, 2.458, 7.007], [9.608, 6.411, 8.79], [4.755, 3.789, 8.559], [6.95, 3.731, 9.945], [3.219, 4.658, 13.411], [0.84, 10.083, 11.578], [3.973, 8.956, 6.16], [10.335, 5.311, 12.79], [6.451, 1.424, 7.079], [8.12, 4.493, 11.984], [8.9, 2.199, 16.82], [10.213, 9.863, 7.638], [9.674, 4.802, 11.394], [0.083, 3.613, 10.762], [1.187, 9.284, 5.56], [5.599, 6.067, 9.681], [10.242, 3.018, 16.468], [9.506, 5.06, 7.892], [9.487, 6.003, 10.336], [3.646, 4.308, 11.9], [5.422, 9.258, 8.478], [1.712, 4.614, 7.617], [3.032, 2.526, 6.885], [6.487, 8.022, 6.429], [5.645, 2.652, 6.367], [4.061, 6.604, 9.925], [9.346, 2.083, 6.341], [3.34, 6.514, 8.458], [2.411, 8.58, 6.432], [6.914, 4.845, 7.626], [9.377, 6.828, 15.505], [8.411, 7.38, 8.164], [0.48, 9.435, 10.122], [8.118, 8.348, 13.799], [1.352, 2.545, 10.644], [0.404, 7.352, 8.561], [8.251, 6.157, 5.842], [1.647, 2.975, 7.64], [6.047, 0.08, 6.276], [3.61, 5.116, 14.902], [5.942, 1.275, 8.612], [6.781, 3.598, 11.535], [10.173, 9.781, 6.017], [5.675, 10.474, 9.545], [8.738, 3.546, 5.858], [4.265, 0.09, 10.366], [0.667, 8.96, 8.582], [6.94, 2.112, 12.105], [3.575, 9.164, 17.954], [0.72, 2.112, 15.554], [6.338, 1.614, 14.814], [2.068, 4.325, 22.037], [9.065, 4.319, 22.043], [0.316, 0.183, 21.745], [0.322, 6.908, 23.138], [7.472, 8.05, 19.412], [5.605, 6.862, 19.53], [7.319, 5.434, 21.758], [9.128, 0.007, 17.364], [7.319, 0.185, 21.752], [5.571, 5.765, 23.569], [0.301, 2.905, 21.554], [3.818, 1.655, 23.138], [9.065, 3.482, 19.797], [2.066, 0.515, 23.555], [4.896, 4.26, 15.458], [5.565, 2.953, 23.523], [0.385, 9.183, 17.788], [2.076, 8.208, 23.501], [3.835, 8.157, 21.55], [0.313, 1.657, 23.137], [7.969, 8.754, 17.486], [3.826, 6.91, 23.138], [2.172, 1.435, 19.829], [9.072, 8.206, 23.515], [9.948, 4.518, 15.875], [2.072, 5.768, 23.561], [2.06, 2.955, 23.504], [5.572, 9.57, 22.034], [2.066, 5.247, 18.173], [9.068, 0.51, 23.563], [3.821, 0.185, 21.743], [5.576, 8.207, 23.513], [7.238, 2.798, 19.304], [4.279, 8.15, 16.228], [5.571, 4.319, 22.046], [3.693, 6.699, 15.006], [0.16, 7.812, 19.334], [2.03, 9.225, 19.944], [5.414, 5.412, 18.148], [5.563, 0.51, 23.561], [7.586, 0.839, 18.622], [1.991, 4.031, 19.886], [7.316, 1.656, 23.145], [5.79, 9.442, 19.834], [9.067, 9.569, 22.036], [3.662, 6.567, 17.766], [9.074, 5.763, 23.567], [3.826, 2.906, 21.557], [5.444, 1.572, 19.451], [3.823, 5.432, 21.753], [7.555, 7.765, 15.671], [2.008, 6.707, 19.658], [3.397, 9.691, 15.39], [5.668, 4.116, 19.895], [9.059, 2.953, 23.521], [7.314, 2.903, 21.56], [2.07, 9.574, 22.03], [0.685, 3.568, 17.752], [0.318, 5.431, 21.752], [3.697, 7.871, 19.489], [8.941, 6.753, 19.407], [0.423, 2.62, 19.536], [3.06, 1.528, 17.482], [0.496, 6.382, 17.664], [9.085, 9.28, 19.904], [3.775, 2.612, 19.458], [7.205, 5.495, 14.945], [0.316, 8.156, 21.552], [7.324, 6.91, 23.145], [6.734, 3.513, 15.589], [7.325, 8.155, 21.555], [8.218, 3.164, 14.251], [8.973, 5.15, 14.175], [3.841, 4.07, 18.085], [10.329, 9.654, 12.786], [6.064, 6.902, 16.859], [4.867, 9.693, 12.74], [4.863, 0.164, 14.459], [6.237, 0.279, 19.234], [5.931, 9.11, 15.434], [2.648, 2.424, 15.746], [7.306, 0.601, 11.747], [6.815, 3.909, 17.596], [0.118, 1.023, 18.39], [9.191, 10.072, 15.382], [10.153, 5.998, 16.48], [0.828, 1.203, 11.373], [1.947, 10.461, 18.321], [7.54, 1.811, 13.657], [3.648, 1.777, 14.249], [8.101, 0.403, 13.107]]}, "structure_after_r2SCAN": {"cell_angstrom": [10.5, 10.5, 29.0], "elements": "O O O O O O Si Si Si O O O Si O Si Si Si Si O O O O O Si O O O Si O O Si O O O Si O O O Si O O Si O O O O O Si Si O Si O O O O O Si O O Si O Si O Si Si Si O O Si O O O O Hf Hf O Hf Hf O O Hf O O O Hf O O O O O O O Hf O Hf O O O O O Hf Hf O O O Hf Hf Hf O Hf O Hf O O O Hf O Hf O O O O O Hf O O O O O Hf O O Hf O Hf O O O Hf O O Hf Hf O O Sn O O O O Sn Be O Sn Be O O O Be O Sn Be O O", "tags": "11001100000011010001100001110101101101101100000100001011100001010101011112222112122221212122212121222122211211112112121221211112221211111111221211111111111111111111", "positions_angstrom": [[2.746, 3.001, 11.342], [3.409, 5.462, 10.929], [2.245, 6.961, 6.217], [9.739, 0.756, 5.431], [2.399, 9.617, 11.955], [6.967, 10.211, 10.478], [4.377, 3.445, 6.999], [8.325, 4.834, 6.779], [2.793, 5.748, 7.146], [3.972, 4.904, 6.366], [1.731, 2.239, 9.069], [9.006, 8.667, 5.758], [3.919, 9.412, 11.445], [2.484, 4.152, 15.84], [6.05, 4.673, 9.007], [9.057, 9.47, 13.693], [5.438, 9.182, 6.835], [8.047, 7.608, 6.556], [8.058, 1.578, 7.202], [5.354, 3.929, 11.923], [4.016, 7.972, 10.679], [2.16, 9.079, 7.968], [0.265, 2.458, 7.007], [9.608, 6.411, 8.79], [4.755, 3.789, 8.559], [6.981, 3.708, 9.904], [3.307, 4.412, 13.391], [0.895, 10.052, 11.571], [3.973, 8.956, 6.16], [10.398, 5.196, 12.758], [6.451, 1.424, 7.079], [8.189, 4.355, 11.958], [9.003, 1.812, 16.84], [10.213, 9.863, 7.638], [9.718, 4.744, 11.35], [0.125, 3.574, 10.708], [1.187, 9.284, 5.56], [5.615, 6.058, 9.694], [10.291, 2.661, 16.393], [9.506, 5.06, 7.892], [9.498, 5.973, 10.335], [3.723, 4.18, 11.857], [5.422, 9.258, 8.478], [1.712, 4.614, 7.617], [3.032, 2.526, 6.885], [6.487, 8.022, 6.429], [5.645, 2.652, 6.367], [4.066, 6.559, 9.921], [9.346, 2.083, 6.341], [3.34, 6.514, 8.458], [2.411, 8.58, 6.432], [6.914, 4.845, 7.626], [9.468, 6.507, 15.465], [8.411, 7.38, 8.164], [0.515, 9.431, 10.118], [8.24, 8.08, 13.688], [1.375, 2.496, 10.634], [0.404, 7.352, 8.561], [8.251, 6.157, 5.842], [1.647, 2.975, 7.64], [6.047, 0.08, 6.276], [3.649, 4.862, 14.884], [5.942, 1.275, 8.612], [6.851, 3.468, 11.477], [10.173, 9.781, 6.017], [5.71, 10.459, 9.527], [8.738, 3.546, 5.858], [4.33, 0.081, 10.392], [0.667, 8.96, 8.582], [7.064, 1.973, 12.021], [3.726, 8.765, 17.897], [0.747, 1.807, 15.4], [6.414, 1.385, 14.713], [2.216, 3.789, 21.92], [9.213, 3.783, 21.926], [0.464, -0.352, 21.628], [0.47, 6.373, 23.021], [7.592, 7.552, 19.277], [5.735, 6.375, 19.418], [7.467, 4.898, 21.641], [9.255, -0.414, 17.311], [7.467, -0.351, 21.635], [5.719, 5.229, 23.452], [0.449, 2.37, 21.437], [3.966, 1.12, 23.021], [9.203, 3.031, 19.702], [2.214, -0.02, 23.438], [4.987, 4.129, 15.497], [5.713, 2.417, 23.405], [0.525, 8.743, 17.685], [2.224, 7.673, 23.384], [3.983, 7.622, 21.432], [0.461, 1.121, 23.02], [8.11, 8.343, 17.388], [3.974, 6.375, 23.02], [2.322, 0.954, 19.74], [9.22, 7.67, 23.398], [9.972, 4.177, 15.848], [2.22, 5.233, 23.444], [2.208, 2.419, 23.387], [5.72, 9.034, 21.916], [2.187, 4.812, 18.075], [9.216, -0.025, 23.446], [3.969, -0.351, 21.626], [5.724, 7.671, 23.396], [7.389, 2.353, 19.14], [4.4, 7.842, 16.154], [5.719, 3.784, 21.929], [3.672, 6.448, 14.964], [0.287, 7.345, 19.225], [2.153, 8.732, 19.834], [5.513, 4.985, 17.987], [5.711, -0.026, 23.444], [7.748, 0.368, 18.585], [2.125, 3.544, 19.772], [7.464, 1.121, 23.028], [5.941, 8.965, 19.723], [9.215, 9.034, 21.919], [3.776, 6.148, 17.654], [9.222, 5.227, 23.45], [3.974, 2.37, 21.44], [5.572, 1.102, 19.257], [3.971, 4.897, 21.636], [7.646, 7.462, 15.553], [2.153, 6.23, 19.572], [3.528, 9.426, 15.37], [5.809, 3.624, 19.754], [9.207, 2.418, 23.404], [7.462, 2.368, 21.443], [2.218, 9.039, 21.912], [0.795, 3.154, 17.649], [0.466, 4.895, 21.635], [3.832, 7.397, 19.381], [9.064, 6.267, 19.258], [0.561, 2.174, 19.423], [3.117, 1.13, 17.382], [0.633, 5.971, 17.578], [9.23, 8.776, 19.788], [3.914, 2.148, 19.33], [7.271, 5.245, 14.807], [0.464, 7.62, 21.435], [7.472, 6.375, 23.027], [6.78, 3.266, 15.455], [7.473, 7.619, 21.438], [8.341, 2.9, 14.193], [9.072, 4.876, 14.133], [3.957, 3.633, 17.978], [10.407, 9.537, 12.758], [6.162, 6.6, 16.778], [4.956, 9.534, 12.68], [4.962, -0.084, 14.423], [6.385, -0.183, 19.154], [6.039, 8.828, 15.346], [2.66, 2.082, 15.693], [7.388, 0.451, 11.675], [6.941, 3.522, 17.446], [0.269, 0.58, 18.289], [9.245, 9.779, 15.312], [10.229, 5.648, 16.432], [0.838, 1.172, 11.391], [2.078, 10.014, 18.244], [7.632, 1.595, 13.573], [3.764, 1.542, 14.238], [8.132, 0.169, 13.043]]}, "run_times": ["melt and quench of 2 cells with the learned potential PET-MAD, 64 runs (164 atoms): 2,167 to 7,486 s each on 4 vCPUs (AMD EPYC, Intel Xeon).", "r²SCAN relaxation, 128 runs (164 atoms): 135 to 988 s each on 16 vCPUs (AMD EPYC, Intel Xeon).", "HSE06 single point, 4 runs (164 atoms): 730 to 1,393 s each on 16 vCPUs (AMD EPYC, Intel Xeon)."]}